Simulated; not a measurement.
{"formula": "TiVS2", "space_group": "Pmma", "property": "electric field gradients and quadrupole couplings", "method": {"name": "r²SCAN", "program": "dft", "known_error": "In our tests on 74 crystals, none a known magnet or with a U, 83 quadrupole couplings lay typically 10% from the measured ones, but small ones can be far off, and in four salts with nearly degenerate d orbitals Fe's Mössbauer splittings were mostly 1.6 to 3 times too large."}, "notes": ["The gradients are for atoms at rest. Vzz is the tensor's principal value of largest size. A coupling is the size of eQVzz/h, for the isotope's tabulated quadrupole moment Q (Stone, IAEA, INDC(NDS)-0833, 2021). A site's number counts its element's sites in the structure's order.", "The gradients are those of the magnetic state, whose order, uneven filling of the orbitals or slight distortion can give a site a gradient or an asymmetry that the structure's symmetry forbids. Where it makes a site's atoms differ, the largest is given. An NQR line leaves out the hyperfine field of that order, which would split it.", "The remaining notes are on the crystal's structure and ground state.", "Without a U, r²SCAN can turn an insulating sulfide or selenide with moments into a metal, as r²SCAN did GaV₄S₈ in our tests, though most such metals had no gap in HSE06 either.", "r²SCAN can give a metal moments that are too large, or that the real one lacks, and can choose the wrong order."], "caution": "Some of these results are doubtful; see the notes after them.", "structure": {"cell": {"a": 6.006, "b": 3.558, "c": 5.899}, "sites": [["Ti", "2a", 0, 0, 0], ["V", "2d", 0, 0.5, 0.5], ["S", "2e", 0.25, 0, 0.3431], ["S", "2f", 0.25, 0.5, 0.838]], "relaxed_in": "r²SCAN", "starting_structure": "a calculated one from the Alexandria database"}, "values": {"sites": {"Ti": {"Vzz_1e21_V_per_m2": -3.59, "asymmetry": 0.83, "isotope": "49Ti", "quadrupole_coupling_size_MHz": 21.4, "highest_NQR_line_MHz": 4.25}, "V": {"Vzz_1e21_V_per_m2": 1.54, "asymmetry": 0.26, "Vzz_axis": "at 42° to its shortest bond (to S)", "isotope": "51V", "quadrupole_coupling_size_MHz": 1.93, "highest_NQR_line_MHz": 0.411}, "S1": {"Vzz_1e21_V_per_m2": -1.62, "asymmetry": 0.4, "isotope": "33S", "quadrupole_coupling_size_MHz": 2.71, "highest_NQR_line_MHz": 1.39}, "S2": {"Vzz_1e21_V_per_m2": 0.62, "asymmetry": 0.61, "isotope": "33S", "quadrupole_coupling_size_MHz": 1.04, "highest_NQR_line_MHz": 0.554}}}, "ground_state": {"method": "r²SCAN", "program": "dft", "energy_above_hull_meV_per_atom": 81, "magnetic_order": "antiferromagnetic"}, "notes_on_the_results": {"notes": ["By Löwdin's projections, V's d orbitals hold 3.88 electrons, and dxy + dx²−y² − (dxz + dyz)/2 − dz² is +0.05, with z along the axis of Vzz. These counts move charge from anions to cations, so they compare only between sites with like neighbours, and to about 0.03 electron. A positive imbalance makes Vzz more positive, but uneven p orbitals, which aren't counted, often outweigh it.", "At Ti, S1 and S2, a coarser mesh of k-points may change the gradient by up to a quarter, or by 0.04 × 10²¹ V/m² where it is small.", "Where the asymmetry is near 1, Vzz's sign and axis say little.", "The remaining notes are on the crystal's structure and ground state.", "The crystal's relaxation began in space group Pmc2_1 with 8 atoms in the primitive cell, and ended within 0.03 Å of the higher symmetry of space group Pmma."]}, "run_times": {"this_property": ["r²SCAN single point with electric field gradients, 2 runs (8 atoms, spin-polarised): 66 s (1,456 k-points) and 1.8 min (3,060 k-points) on 16 vCPUs (AMD EPYC).", "r²SCAN single point (8 atoms, 672 k-points, spin-polarised): 47 s on 16 vCPUs (AMD EPYC).", "Together these used 59 vCPU-minutes."]}}